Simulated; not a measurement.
{"series": "Ions by the loss of Cl from TiClX3, in the gas", "what_changes": "the ligand X", "about": "These values are gathered from the members' own records, and the series may have further members that aren't given here. A pair of members is compared in the methods that have both. The methods disagree on it if two put it in opposite orders, each by more than any stated margin, and it's otherwise too close to tell if one is within that margin. Signs are counted likewise. A percentage is null where the mean size is within the margin. Agreement between methods doesn't show that they're right.", "quantities": [{"quantity": "the threshold at 0 K of dissociative attachment, with the electron on what is lost, in eV", "methods_and_checks": ["A threshold is the least energy that an electron has to bring for the parts at rest, with no barrier or resonance calculated, and a negative one means that the step gives out energy. Single points in PySCF, in a triple-zeta basis with diffuse functions (quadruple zeta for CCSD(T)), on ωB97X-D3(BJ) structures, with a shared spin–orbit shift and, unless the value is vertical, zero-point energy. A member may never have been made. Each ion has the lowest form that any start reached. Other isomers weren't searched for, and may lie lower. Thresholds of attachment aren't checked against measurements."], "members": [{"member": "e⁻ + TiH3Cl → TiH3 + Cl⁻ (X = H)", "ωB97M-V": 0.75, "PBE0-D3(BJ)": 0.88, "r²SCAN-D4": 1.12, "B2GP-PLYP-D3(BJ)": 0.99, "CCSD(T)": 1.04}, {"member": "e⁻ + TiF3Cl → TiF3 + Cl⁻ (X = F)", "ωB97M-V": 0.31, "PBE0-D3(BJ)": 0.49, "r²SCAN-D4": 0.81, "B2GP-PLYP-D3(BJ)": 0.55, "CCSD(T)": 0.55}, {"member": "e⁻ + TiClBr3 → TiBr3 + Cl⁻ (X = Br)", "note": "ωB97M-V is 0.47 eV from CCSD(T) for this value, so the main value is unsure. CCSD(T) is unsure, since its triples move it by 0.70 eV for this value.", "ωB97M-V": 0.01, "PBE0-D3(BJ)": 0.28, "r²SCAN-D4": 0.59, "B2GP-PLYP-D3(BJ)": 0.62, "CCSD(T)": 0.49}, {"member": "e⁻ + TiCl(NH2)3 → Ti(NH2)3 + Cl⁻ (X = NH2, amido)", "ωB97M-V": 0.79, "PBE0-D3(BJ)": 0.95, "r²SCAN-D4": 1.16, "B2GP-PLYP-D3(BJ)": 1.12, "CCSD(T)": 1.11}, {"member": "e⁻ + TiCl(OH)3 → Ti(OH)3 + Cl⁻ (X = OH, hydroxo)", "ωB97M-V": 0.48, "PBE0-D3(BJ)": 0.67, "r²SCAN-D4": 0.93, "B2GP-PLYP-D3(BJ)": 0.75, "CCSD(T)": 0.72}, {"member": "e⁻ + TiCl(OMe)3 → Ti(OMe)3 + Cl⁻ (X = OMe, methoxo)", "ωB97M-V": 0.57, "PBE0-D3(BJ)": 0.73, "r²SCAN-D4": 0.99, "B2GP-PLYP-D3(BJ)": 0.9}], "agreement": {"margin": 0.05, "all methods": {"on_each_member's_sign": {"agree": 5, "disagree": 0, "too_close_to_tell": 1}, "on_each_pair's_order": {"agree": 13, "disagree": 1, "too_close_to_tell": 1}}, "PBE0-D3(BJ) against ωB97M-V": {"on_each_member's_sign": {"agree": 5, "disagree": 0, "too_close_to_tell": 1}, "on_each_pair's_order": {"agree": 14, "disagree": 0, "too_close_to_tell": 1}, "mean_difference": 0.182, "mean_absolute_difference_as_percent_of_the_mean_size": 37.5, "mean_absolute_difference_in_changes_between_members_as_percent_of_their_mean_size": 15.3}, "r²SCAN-D4 against ωB97M-V": {"on_each_member's_sign": {"agree": 5, "disagree": 0, "too_close_to_tell": 1}, "on_each_pair's_order": {"agree": 14, "disagree": 0, "too_close_to_tell": 1}, "mean_difference": 0.448, "mean_absolute_difference_as_percent_of_the_mean_size": 92.4, "mean_absolute_difference_in_changes_between_members_as_percent_of_their_mean_size": 27.7}, "B2GP-PLYP-D3(BJ) against ωB97M-V": {"on_each_member's_sign": {"agree": 5, "disagree": 0, "too_close_to_tell": 1}, "on_each_pair's_order": {"agree": 13, "disagree": 1, "too_close_to_tell": 1}, "mean_difference": 0.337, "mean_absolute_difference_as_percent_of_the_mean_size": 69.4, "mean_absolute_difference_in_changes_between_members_as_percent_of_their_mean_size": 41.1}, "CCSD(T) against ωB97M-V": {"on_each_member's_sign": {"agree": 4, "disagree": 0, "too_close_to_tell": 1}, "on_each_pair's_order": {"agree": 9, "disagree": 0, "too_close_to_tell": 1}, "mean_difference": 0.314, "mean_absolute_difference_as_percent_of_the_mean_size": 67.1, "mean_absolute_difference_in_changes_between_members_as_percent_of_their_mean_size": 28.0}}}, {"quantity": "the threshold at 0 K of dissociative ionisation, in eV", "methods_and_checks": ["A threshold is the least energy that an electron has to bring for the parts at rest, with no barrier or resonance calculated, and a negative one means that the step gives out energy. Single points in PySCF, in a triple-zeta basis with diffuse functions (quadruple zeta for CCSD(T)), on ωB97X-D3(BJ) structures, with a shared spin–orbit shift and, unless the value is vertical, zero-point energy. A member may never have been made. Each ion has the lowest form that any start reached. Other isomers weren't searched for, and may lie lower. The check that follows covers only the members that are marked as within it. On 16 measured thresholds of dissociative ionisation (of halomethanes, three hydrides and three carbonyls), ωB97M-V is off by a mean of 0.25 eV (2.1%), which passes the limit of 3% that was set beforehand, as do its trends."], "members": [{"member": "e⁻ + TiH3Cl → TiH3⁺ (rearranged) + Cl + 2 e⁻ (X = H)", "note": "TiH3⁺ has 1 new H–H contact at a bonding distance (0.77 Å). So this value isn't comparable with an intact ion's. ωB97M-V is 0.40 eV from CCSD(T) for this value, so the main value is unsure. CCSD(T) is unsure, since its triples move it by 0.62 eV for this value.", "ωB97M-V": 11.4, "PBE0-D3(BJ)": 11.44, "r²SCAN-D4": 11.89, "B2GP-PLYP-D3(BJ)": 11.5, "CCSD(T)": 11.8}, {"member": "e⁻ + TiF3Cl → TiF3⁺ + Cl + 2 e⁻ (X = F)", "ωB97M-V": 13.37, "PBE0-D3(BJ)": 13.38, "r²SCAN-D4": 13.43, "B2GP-PLYP-D3(BJ)": 13.42, "CCSD(T)": 13.47}, {"member": "e⁻ + TiClBr3 → TiBr3⁺ + Cl + 2 e⁻ (X = Br)", "ωB97M-V": 12.54, "PBE0-D3(BJ)": 12.49, "r²SCAN-D4": 12.53, "B2GP-PLYP-D3(BJ)": 12.43, "CCSD(T)": 12.51}, {"member": "e⁻ + TiCl(NH2)3 → Ti(NH2)3⁺ + Cl + 2 e⁻ (X = NH2, amido)", "ωB97M-V": 10.87, "PBE0-D3(BJ)": 10.83, "r²SCAN-D4": 10.91, "B2GP-PLYP-D3(BJ)": 10.89, "CCSD(T)": 11.02}, {"member": "e⁻ + TiCl(OH)3 → Ti(OH)3⁺ + Cl + 2 e⁻ (X = OH, hydroxo)", "ωB97M-V": 11.53, "PBE0-D3(BJ)": 11.53, "r²SCAN-D4": 11.63, "B2GP-PLYP-D3(BJ)": 11.54, "CCSD(T)": 11.62}, {"member": "e⁻ + TiCl(OMe)3 → Ti(OMe)3⁺ + Cl + 2 e⁻ (X = OMe, methoxo)", "ωB97M-V": 10.92, "PBE0-D3(BJ)": 10.88, "r²SCAN-D4": 10.96, "B2GP-PLYP-D3(BJ)": 10.84}], "agreement": {"margin": 0.05, "all methods": {"on_each_member's_sign": {"agree": 6, "disagree": 0}, "on_each_pair's_order": {"agree": 13, "disagree": 1, "too_close_to_tell": 1}}, "PBE0-D3(BJ) against ωB97M-V": {"on_each_member's_sign": {"agree": 6, "disagree": 0}, "on_each_pair's_order": {"agree": 14, "disagree": 0, "too_close_to_tell": 1}, "mean_difference": -0.0133, "mean_absolute_difference_as_percent_of_the_mean_size": 0.3, "mean_absolute_difference_in_changes_between_members_as_percent_of_their_mean_size": 3.7}, "r²SCAN-D4 against ωB97M-V": {"on_each_member's_sign": {"agree": 6, "disagree": 0}, "on_each_pair's_order": {"agree": 13, "disagree": 1, "too_close_to_tell": 1}, "mean_difference": 0.12, "mean_absolute_difference_as_percent_of_the_mean_size": 1.0, "mean_absolute_difference_in_changes_between_members_as_percent_of_their_mean_size": 15.4}, "B2GP-PLYP-D3(BJ) against ωB97M-V": {"on_each_member's_sign": {"agree": 6, "disagree": 0}, "on_each_pair's_order": {"agree": 13, "disagree": 0, "too_close_to_tell": 2}, "mean_difference": -0.00167, "mean_absolute_difference_as_percent_of_the_mean_size": 0.5, "mean_absolute_difference_in_changes_between_members_as_percent_of_their_mean_size": 8.3}, "CCSD(T) against ωB97M-V": {"on_each_member's_sign": {"agree": 5, "disagree": 0}, "on_each_pair's_order": {"agree": 9, "disagree": 1}, "mean_difference": 0.142, "mean_absolute_difference_as_percent_of_the_mean_size": 1.3, "mean_absolute_difference_in_changes_between_members_as_percent_of_their_mean_size": 15.0}}}, {"quantity": "the threshold at 0 K of dissociative attachment, with the electron on what remains, in eV", "methods_and_checks": ["A threshold is the least energy that an electron has to bring for the parts at rest, with no barrier or resonance calculated, and a negative one means that the step gives out energy. Single points in PySCF, in a triple-zeta basis with diffuse functions (quadruple zeta for CCSD(T)), on ωB97X-D3(BJ) structures, with a shared spin–orbit shift and, unless the value is vertical, zero-point energy. A member may never have been made. Each ion has the lowest form that any start reached. Other isomers weren't searched for, and may lie lower. Thresholds of attachment aren't checked against measurements."], "members": [{"member": "e⁻ + TiH3Cl → TiH3⁻ + Cl (X = H)", "ωB97M-V": 3.12, "PBE0-D3(BJ)": 3.21, "r²SCAN-D4": 3.55, "B2GP-PLYP-D3(BJ)": 3.41, "CCSD(T)": 3.45}, {"member": "e⁻ + TiF3Cl → TiF3⁻ + Cl (X = F)", "note": "In the reference determinant of CCSD(T), TiF3⁻ is a mixture of spins (⟨S²⟩ is 0.57, against 0.00 for a pure singlet), which makes CCSD(T) less sure.", "ωB97M-V": 2.83, "PBE0-D3(BJ)": 3.12, "r²SCAN-D4": 3.52, "B2GP-PLYP-D3(BJ)": 3.14, "CCSD(T)": 3.09}, {"member": "e⁻ + TiClBr3 → TiBr3⁻ + Cl (X = Br)", "note": "ωB97M-V is 0.66 eV from CCSD(T) for this value, so the main value is unsure. CCSD(T) is unsure, since its triples move it by 1.15 eV for this value.", "ωB97M-V": 1.15, "PBE0-D3(BJ)": 1.55, "r²SCAN-D4": 2.13, "B2GP-PLYP-D3(BJ)": 1.94, "CCSD(T)": 1.82}, {"member": "e⁻ + TiCl(NH2)3 → Ti(NH2)3⁻ + Cl (X = NH2, amido)", "note": "The methods disagree on the spin of Ti(NH2)3⁻: the triplet is lower in PBE0-D3(BJ) and B2GP-PLYP-D3(BJ), by up to 0.10 eV. The relaxed Ti(NH2)3⁻ is taken as the singlet in every method. In ωB97M-V, Ti(NH2)3⁻ is a mixture of spins (⟨S²⟩ is 0.34, against 0.00 for a pure singlet), and no energy is corrected for that.", "ωB97M-V": 4.52, "PBE0-D3(BJ)": 4.68, "r²SCAN-D4": 4.87, "B2GP-PLYP-D3(BJ)": 4.85, "CCSD(T)": 4.69}, {"member": "e⁻ + TiCl(OH)3 → Ti(OH)3⁻ + Cl (X = OH, hydroxo)", "ωB97M-V": 3.88, "PBE0-D3(BJ)": 4.13, "r²SCAN-D4": 4.38, "B2GP-PLYP-D3(BJ)": 4.07, "CCSD(T)": 3.94}, {"member": "e⁻ + TiCl(OMe)3 → Ti(OMe)3⁻ + Cl (X = OMe, methoxo)", "ωB97M-V": 4.1, "PBE0-D3(BJ)": 4.35, "r²SCAN-D4": 4.61, "B2GP-PLYP-D3(BJ)": 4.45}], "agreement": {"margin": 0.05, "all methods": {"on_each_member's_sign": {"agree": 6, "disagree": 0}, "on_each_pair's_order": {"agree": 14, "disagree": 0, "too_close_to_tell": 1}}, "PBE0-D3(BJ) against ωB97M-V": {"on_each_member's_sign": {"agree": 6, "disagree": 0}, "on_each_pair's_order": {"agree": 15, "disagree": 0}, "mean_difference": 0.24, "mean_absolute_difference_as_percent_of_the_mean_size": 7.3, "mean_absolute_difference_in_changes_between_members_as_percent_of_their_mean_size": 9.1}, "r²SCAN-D4 against ωB97M-V": {"on_each_member's_sign": {"agree": 6, "disagree": 0}, "on_each_pair's_order": {"agree": 14, "disagree": 0, "too_close_to_tell": 1}, "mean_difference": 0.577, "mean_absolute_difference_as_percent_of_the_mean_size": 17.7, "mean_absolute_difference_in_changes_between_members_as_percent_of_their_mean_size": 18.4}, "B2GP-PLYP-D3(BJ) against ωB97M-V": {"on_each_member's_sign": {"agree": 6, "disagree": 0}, "on_each_pair's_order": {"agree": 15, "disagree": 0}, "mean_difference": 0.377, "mean_absolute_difference_as_percent_of_the_mean_size": 11.5, "mean_absolute_difference_in_changes_between_members_as_percent_of_their_mean_size": 14.9}, "CCSD(T) against ωB97M-V": {"on_each_member's_sign": {"agree": 5, "disagree": 0}, "on_each_pair's_order": {"agree": 10, "disagree": 0}, "mean_difference": 0.298, "mean_absolute_difference_as_percent_of_the_mean_size": 9.6, "mean_absolute_difference_in_changes_between_members_as_percent_of_their_mean_size": 17.7}}}]}